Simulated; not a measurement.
{"formula": "C11H15NO2", "space_group": "P2_1", "property": "band gap under pressure", "method": {"name": "r²SCAN+rVV10, from cells of slightly less and more volume with the shape and atoms relaxed, at 0 K", "program": "dft", "known_error": "In our tests of r²SCAN on nine mostly stiff crystals without moments, the gap's dE/d ln V was on average 1.0 eV from the measured one and its dE/dP 7 meV per GPa, though a soft crystal's error per GPa can be many times that."}, "notes": ["Its molecules, chains or layers are only weakly bound to one another, so the modulus, and any slope per GPa, is rough.", "The remaining notes are on the crystal's structure and ground state.", "In a crystal of molecules, the gap in r²SCAN+rVV10 was typically 35 to 45% narrower than by G₀W₀ in our tests."], "caution": "Some of these results are doubtful; see the notes after them.", "structure": {"cell": {"a": 5.741, "b": 6.615, "c": 12.637, "beta": 98.27}, "sites": [["C", "2a", 0.038, 0, 0.3858], ["C", "2a", 0.0404, 0.2242, 0.1147], ["C", "2a", 0.0354, 0.608, 0.7089], ["C", "2a", 0.0976, 0.4971, 0.5322], ["C", "2a", 0.2228, 0.7517, 0.9131], ["C", "2a", 0.2471, 0.7199, 0.7186], ["C", "2a", 0.2674, 0.0691, 0.8019], ["C", "2a", 0.3113, 0.6002, 0.5428], ["C", "2a", 0.3251, 0.8429, 0.8181], ["C", "2a", 0.3826, 0.7099, 0.6355], ["C", "2a", 0.4079, 0.169, 0.7235], ["H", "2a", 0.0372, 0.4111, 0.4604], ["H", "2a", 0.1116, 0.1574, 0.0473], ["H", "2a", 0.0784, 0.0873, 0.7729], ["H", "2a", 0.119, 0.3757, 0.1281], ["H", "2a", 0.2018, 0.9156, 0.3933], ["H", "2a", 0.2565, 0.0389, 0.2235], ["H", "2a", 0.2553, 0.8517, 0.9825], ["H", "2a", 0.3, 0.31, 0.8997], ["H", "2a", 0.3803, 0.3321, 0.7236], ["H", "2a", 0.3506, 0.1158, 0.6423], ["H", "2a", 0.4212, 0.5959, 0.4801], ["H", "2a", 0.404, 0.6374, 0.2544], ["H", "2a", 0.4607, 0.587, 0.9993], ["H", "2a", 0.4508, 0.2903, 0.3558], ["H", "2a", 0.5171, 0.8337, 0.8375], ["O", "2a", 0.3187, 0.1625, 0.9048], ["O", "2a", 0.3314, 0.561, 0.9408], ["N", "2a", 0.0914, 0.0938, 0.2069]], "relaxed_in": "r²SCAN+rVV10", "starting_structure": "a measured one from the Crystallography Open Database"}, "values": {"gap_slope_with_pressure_meV_per_GPa": -39.4, "gap_slope_with_log_volume_eV": 0.54, "least_direct_gap_slope_with_log_volume_eV": 0.54, "hydrostatic_bulk_modulus_GPa": 13.8}, "ground_state": {"method": "r²SCAN+rVV10", "program": "dft", "energy_above_hull_meV_per_atom": 141, "band_gap_eV": 3.41, "magnetic_order": "none"}, "notes_on_the_results": {"notes": ["With 2% less and more volume (steps of 0.02 in ln V), and the shape and atoms relaxed, the pressure changes by +0.30 and −0.25 GPa, which is a bulk modulus of 13.8 GPa. Each 1% of volume changes a by 0.54%, b by 0.19% and c by 0.30%, and the angles too.", "The r²SCAN+rVV10 gap changes by −10 meV when squeezed and by +11 meV when stretched, so dE/d ln V is 0.54 eV and dE/dP is −39.4 meV per GPa.", "The gap stays direct, so the least direct gap has nearly the same slope.", "A slope of under 1 eV in the volume is within the method's error, so even its sign is unsure."]}, "run_times": {"this_property": ["r²SCAN+rVV10 relaxation in a fixed cell, 9 runs (58 atoms, 96 k-points): from 36 s (4 steps) to 3.0 min (10 steps) on 16 vCPUs, summing to 11 min.", "r²SCAN+rVV10 single point with band energies, 3 runs (58 atoms, 24 k-points, bands at 45 k-points): 16 to 23 s each on 16 vCPUs (AMD EPYC), summing to 58 s.", "Together these used 3.2 vCPU-hours."]}}